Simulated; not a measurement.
{"formula": "BiCrCl6", "space_group": "C2", "property": "relaxed structure and formation energy", "method": {"name": "r²SCAN+U+rVV10 (U = 1 eV on Cr)", "program": "dft", "known_error": "On oxides and halides with a U in our tests, it missed measured formation enthalpies by 0.03 eV per atom and volumes by 2% on average. Its competing phases and elements may have used any of our builds. Put on one zero, their energies agreed within 0.13 meV per atom in nine of ten, but about one magnetic run in fifty ended in another state."}, "notes": ["A learned potential took the relaxation's first steps, and DFT finished it. No distortion of lower symmetry was looked for, except any that an order of spins or orbitals brings, so the crystal may be unstable against one.", "The values with spin–orbit coupling rest on a further run, with no atom moved and the spins started along c. All the others leave it out. In our tests on four compounds of Pb, formation energies lay 0.12 eV per atom below measured enthalpies on average without the coupling, and 0.03 below with it.", "The hull is built from a list of measured and predicted phases of these elements, in the same method. Most of those were relaxed by a learned potential and then loosely by DFT, which in a few left the potential's cell as it was.", "The energies of the metals with a U, and of O₂, F₂ and Cl₂, each have a shift that is fitted to measured formation enthalpies.", "A label such as Cl1 counts that element's sites, in the structure's order.", "Through its 6 Cl, Bi shares edges with 3 Cr. Through its 6 Cl, Cr shares edges with 3 Bi.", "The formation energy is relative to rhombohedral Bi, Cr's fitted energy and Cl₂'s fitted energy.", "Our list of phases has no other structure of this formula, so none was compared.", "Its gap is called direct or indirect in the zone of the magnetic cell, which is twice as large as the crystal's primitive cell and folds its bands.", "In our tests on five chlorides and bromides, the gap in r²SCAN with a U was up to 1.5 eV too narrow.", "r²SCAN+U+rVV10 can choose the wrong magnetic order, or give one to a crystal that really has none."], "structure": {"cell": {"a": 6.504, "b": 11.319, "c": 6.182, "beta": 110.58}, "sites": [["Bi", "2a", 0, 0, 0], ["Cr", "2a", 0, 0.3317, 0], ["Cl", "4c", 0.2182, 0.3297, 0.7656], ["Cl", "4c", 0.2269, 0.1868, 0.2464], ["Cl", "4c", 0.2246, 0.4792, 0.2434]], "relaxed_in": "r²SCAN+U+rVV10 (U = 1 eV on Cr)", "before_relaxation": {"source": "a calculated one from the Open Quantum Materials Database", "space_group": "C2", "cell": {"a": 6.545, "b": 11.342, "c": 6.4, "beta": 110.02}, "sites": [["Bi", "2a", 0, 0, 0], ["Cr", "2a", 0, 0.3328, 0], ["Cl", "4c", 0.2139, 0.332, 0.7694], ["Cl", "4c", 0.2233, 0.1884, 0.236], ["Cl", "4c", 0.2229, 0.4784, 0.235]]}}, "values": {"formation_energy_eV_per_atom": -1.258, "energy_above_hull_meV_per_atom": 30, "band_gap_eV": 2.5, "gap_is_direct": false, "least_direct_gap_eV": 2.58, "density_g_per_cm3": 3.69, "volume_Å3_per_atom": 26.63, "magnetic_order": "antiferromagnetic", "kind_of_order_is_decided_in_this_method": true, "net_moment_μB_per_formula_unit": 0.0, "formation_energy_with_spin_orbit_eV_per_atom": -1.203, "band_gap_with_spin_orbit_eV": 2.45, "dimensions_of_bonding": 2, "is_polar": true, "nearest_neighbours_Å": {"Cr–Cl": 2.36, "Bi–Cl": 2.7}, "neighbours": {"Bi": "6 Cl (2 at 2.70 and 4 at 2.72 Å) [BiCl₆ octahedron, angles 77 to 97°]", "Cr": "6 Cl (2 at 2.36, 2 at 2.37 and 2 at 2.38 Å) [CrCl₆ octahedron]", "Cl1": "1 Cr at 2.36 Å and 1 Bi at 2.70 Å (Cr–Cl–Bi 96°)", "Cl2": "1 Cr at 2.37 Å and 1 Bi at 2.72 Å (Cr–Cl–Bi 95°)", "Cl3": "1 Cr at 2.38 Å and 1 Bi at 2.72 Å (Cr–Cl–Bi 95°)"}, "shortest_distances_of_other_pairs_Å": {"Bi–Cr": 3.75}, "lowest_mixture_of_other_formulas": [{"formula": "BiCl3", "space_group": "Cmc2_1", "share_of_atoms": 0.5, "formation_energy_eV_per_atom": -1.146, "structure_is_from": "our own calculations"}, {"formula": "CrCl3", "space_group": "R-3", "share_of_atoms": 0.5, "formation_energy_eV_per_atom": -1.428, "structure_is_from": "the Materials Project"}], "energy_above_that_mixture_meV_per_atom": 30}, "notes_on_the_results": {"notes": ["The strongest bonds, judged by their lengths, form layers, and the shortest contact between those is Cl–Cl at 3.50 Å.", "Occupations of the d shells' natural orbitals, out of 1 for each spin, with U = 1 eV on Cr: Cr, majority 0.99 × 3, 0.37 × 2 and minority 0.26, 0.25, 0.08 × 3."]}, "run_times": {"relaxation_and_ground_state": ["The learned potential PET-OMat, first guess at the structure, which DFT may not use (8 atoms): 8 s on 4 vCPUs (Intel Xeon).", "r²SCAN+U+rVV10 single point, 8 runs: from 6 s (8 atoms, 40 k-points, light settings) to 9 s (16 atoms, 20 k-points, spin-polarised, light settings) on 4 vCPUs (AMD EPYC), summing to 62 s.", "r²SCAN+U+rVV10 single point, 2 runs (16 atoms, 24 k-points, spin-polarised, light settings): 9 to 11 s each on 16 vCPUs (Intel Xeon).", "r²SCAN+U+rVV10 relaxation, 4 runs (spin-polarised): from 9 s (8 atoms, 40 k-points, 2 steps) to 24 s (16 atoms, 96 k-points, 2 steps) on 16 vCPUs (Intel Xeon), summing to 62 s.", "r²SCAN+U+rVV10 single point with band energies, 4 runs (16 atoms, spin-polarised): from 8 s (18 k-points, bands at 13 k-points) to 31 s (96 k-points, bands at 48 k-points) on 16 vCPUs, summing to 79 s.", "r²SCAN+U+rVV10+SOC single point with band energies (16 atoms, 18 k-points, bands at 13 k-points): 14 s on 16 vCPUs (AMD EPYC).", "Together these used 51 vCPU-minutes."]}}